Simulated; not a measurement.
{"property": "core-level binding energies and their shifts (XPS)", "surface": "bare cubic TaN(100), distorted", "species": "CO2 (carbon dioxide), adsorbed whole. 2 of its O are each bonded to 1 Ta of the surface; its C is bonded to 1 N and 2 Ta of the surface. Within the slab 2 Ta–N bonds opened.", "series": ["Core levels after adsorption of oxidants on bare cubic TaN(100), distorted, changing the oxidant"], "slab": "The slab was cut from the bulk crystal, with 3 atomic layers. The lowest is held at the bulk's places. The best arrangements from annealing with the learned potential PET-MAD-S were at most 0.01 eV lower in DFT. Here its cell has 48 Ta, 48 N, 2 O and C in all, on 1.54 nm², which makes 0.65 of the added species per nm². Real cubic TaN has vacancies. This perfect, thin slab distorts, which lifts one top N in four and lowers the energy by about 0.17 eV for each top Ta. That pattern is this cell's, not a measured one, and an adsorbate can change it. The clean face is metastable, as a rearranged form of a slab of 64 atoms lies about 0.9 eV lower in r²SCAN+rVV10.", "definition": "A binding energy is the energy that takes one electron out of that atom's core shell, with the other electrons relaxed and the nuclei held, as in the main line of an X-ray photoelectron spectrum (XPS). It counts from the Fermi level. For a shift from a gas, the clean face's work function is added. A shift is this line less the other, so that a positive one is a higher binding energy. Its initial-state part is the change in the depth of the shell's Kohn–Sham level without a hole, and its final-state part is the rest, which is negative where the hole is better screened. Satellites, multiplets and vibrations are left out.", "method": "Plane-wave PAW DFT in VASP 6.6.1, in r²SCAN, RPBE and PBEsol, all on that one structure, with a cutoff of 450 eV, real-space projectors, Gaussian smearing of 0.15 eV, a Γ-centred 3×3 mesh, and the Coulomb kernel cut off across the vacuum. The PAW files are Ta_pv, N_GW, O and C. Each energy is the difference of two self-consistent total energies, with and without the hole (ΔSCF). The hole is spherical and has no spin, and the rest of the core is frozen. The runs have no spin. The electron goes to the Fermi level. Our own classical correction, for a charge and its mirror image with the calculated dipole, takes out the repulsion of the hole's periodic images. Charges are Bader's, from critic2, and count the hole's own. They're only a rough guide to a shift, since a hole makes its atom's basin swell, and the border between two atoms of one element moves easily. So a species' gain of Bader electrons overstates what the hole draws from the slab, most of all where its atom is bonded to the surface. A bond here is a distance within about 0.4 Å of the sum of two covalent radii.", "scale": "The calculation gives only differences, so each functional is made to match one measured line of each element, which no shift depends on: O 1s at 539.9 eV in H2O gas (as given by Ozaki et al., 2016); C 1s at 290.84 eV in CH4 gas (as given by Wang and Chong, 2025); Ta 4f7/2 at 21.6 eV from the Fermi level in tantalum (as given by the X-Ray Data Booklet); N 1s at 405.52 eV in NH3 gas (as given by Jana and Herbert, 2023).", "known_errors": "Our lab check was on faces of metals, clean and with atoms or small molecules. r²SCAN missed 19 measured shifts of the substrate's own top atoms by 0.07 eV on average, or 20% of their mean size (RPBE by 0.06 eV and PBEsol by 0.06 eV), and by 0.1 at most, and had the right sign in 15 of the 15 of 0.2 eV or more. It missed 34 binding energies by 0.20 eV on average, or 0.05% (RPBE by 0.26 eV and PBEsol by 0.27 eV), and by 0.7 at most. In a change of those from one species or surface to another it missed by 0.29 eV, or 23% of the changes' mean size. That met our own marks. It had no case like this one, with such a species on this sort of substrate, so these values' errors may be larger. The scale of Ta is set in a metallic crystal, and carries over to other materials less well. On such scales r²SCAN's binding energies of gases were off from measurements by -0.1 to +0.1 eV for Sn, -1.2 to -0.3 eV for Ti, -1.1 to -0.3 eV for Cr, +0.3 to +0.4 eV for Fe and +0.2 to +0.9 eV for Co (at most 0.3%), and no other element was tested. A distance between such a line and another element's has that error too, and shifts between like compounds should be surer. On the molecules by which we chose the PAW files, r²SCAN's shifts differed on average from those of all-electron PySCF, whose whole core relaxes, by 0.03 eV for O (2%; 8 molecules; 0.05 eV in the final-state part alone), 0.05 eV for C (1%; 10 molecules; 0.03 eV in the final-state part alone), 0.19 eV for Ta (6%; 3 molecules; 0.07 eV in the final-state part alone) and 0.04 eV for N (1%; 8 molecules; 0.02 eV in the final-state part alone). In tests on Al, Cu or Ru, a line moved by 0.02 eV on average and 0.07 at most with the holes twice as far apart, at the same coverage (6 holes, in PBEsol); by 0.01 eV on average and 0.02 at most with a finer k-mesh (6 holes, in PBEsol); by 0.04 eV on average and 0.14 at most with a cutoff of 600 eV and exact projectors (6 holes, in r²SCAN). At the top of a tall species the holes' distance moved one by 0.11 eV. No thicker slab of a metal was tested. No shift of a surface species from a free molecule was checked against measurements, and such a one also has the error of the face's vacuum level. The lines are for this coverage, and include the field of the species in the other cells. In three PBEsol tests outside metals, a quarter of the coverage moved a line by 0.14 to 0.37 eV, or 14 to 27% of the species' change to the vacuum level. A line also depends on its structure: bonds 0.02 Å shorter moved one molecule's Hf 4f by 0.22 eV.", "substrate": {"about": "Its own lines are of a hole in a supercell of 128 atoms of the bulk crystal, at the slab's calculated lattice. The scales' crystals have lattices of their own, so even a pure metal's line can differ a little from the one that sets its scale.", "doubt": "Ta's levels in the clean slab's middle lie 0.8 eV higher than the bulk's, from the Fermi level in r²SCAN. So the slab is probably too thin, or too distorted, and its lines and shifts may be off by as much.", "binding_energy_eV": {"Ta 4f7/2": {"r²SCAN": 24.02, "RPBE": 23.92, "PBEsol": 23.89}, "N 1s": {"r²SCAN": 398.42, "RPBE": 398.45, "PBEsol": 398.64}}, "clean_face's_work_function_eV": {"r²SCAN": 3.28, "RPBE": 3.18, "PBEsol": 3.49}, "work_function_with_the_species_in_r²SCAN_eV": 3.87}, "lines": [{"line": "O 1s", "atom": "O1", "which_is": "O in CO2, bonded to C, and to Ta of the surface", "atoms_like_it_with_itself": 2, "bond_lengths_ang": {"C": [1.37], "surface Ta": [1.97]}, "height_over_the_clean_face's_outermost_heavy_atom_ang": 1.4, "binding_energy_eV": {"r²SCAN": 531.14, "RPBE": 531.13, "PBEsol": 531.24}, "shifts": [{"from": "free CO2's O bonded to C", "eV": {"r²SCAN": -7.02, "RPBE": -6.95, "PBEsol": -6.69}, "initial-state_part_in_r²SCAN_eV": -2.62, "final-state_part_in_r²SCAN_eV": -4.4}], "in_r²SCAN": {"bader_charge_without_and_with_the_hole_e": [-1.12, -0.7], "species'_gain_of_bader_electrons_with_the_hole": 0.7, "correction_for_the_hole's_images_already_included_eV": -0.01}}, {"line": "C 1s", "atom": "C2", "which_is": "C in CO2, bonded to 2 O, and to N and 2 Ta of the surface", "atoms_like_it_with_itself": 1, "bond_lengths_ang": {"O": [1.37, 1.37], "surface N": [1.41], "surface Ta": [2.27, 2.27]}, "height_over_the_clean_face's_outermost_heavy_atom_ang": 1.0, "binding_energy_eV": {"r²SCAN": 287.01, "RPBE": 286.93, "PBEsol": 287.07}, "shifts": [{"from": "free CO2's C bonded to 2 O", "eV": {"r²SCAN": -7.34, "RPBE": -7.05, "PBEsol": -6.82}, "initial-state_part_in_r²SCAN_eV": -2.07, "final-state_part_in_r²SCAN_eV": -5.27}], "in_r²SCAN": {"bader_charge_without_and_with_the_hole_e": [1.29, 0.2], "species'_gain_of_bader_electrons_with_the_hole": 1.25, "correction_for_the_hole's_images_already_included_eV": 0.0}}, {"line": "Ta 4f7/2", "atom": "Ta3", "which_is": "surface Ta bonded to 4 N, and to O and C of the species", "atoms_like_it_with_itself": 2, "bond_lengths_ang": {"N": [2.23, 2.27, 2.3, 2.34], "species O": [1.97], "species C": [2.27]}, "height_over_the_clean_face's_outermost_heavy_atom_ang": -0.5, "binding_energy_eV": {"r²SCAN": 23.88, "RPBE": 23.69, "PBEsol": 23.64}, "shifts": [{"from": "the substrate's own line", "eV": {"r²SCAN": -0.15, "RPBE": -0.23, "PBEsol": -0.25}, "initial-state_part_in_r²SCAN_eV": -0.37, "final-state_part_in_r²SCAN_eV": 0.22}], "in_r²SCAN": {"bader_charge_without_and_with_the_hole_e": [1.85, 1.34], "correction_for_the_hole's_images_already_included_eV": 0.0}}, {"line": "N 1s", "atom": "N4", "which_is": "surface N bonded to 2 Ta, and to C of the species", "atoms_like_it_with_itself": 1, "bond_lengths_ang": {"Ta": [2.07, 2.09], "species C": [1.41]}, "height_over_the_clean_face's_outermost_heavy_atom_ang": 0.7, "binding_energy_eV": {"r²SCAN": 397.11, "RPBE": 397.14, "PBEsol": 397.31}, "shifts": [{"from": "the substrate's own line", "eV": {"r²SCAN": -1.31, "RPBE": -1.31, "PBEsol": -1.33}, "initial-state_part_in_r²SCAN_eV": -1.53, "final-state_part_in_r²SCAN_eV": 0.22}], "in_r²SCAN": {"bader_charge_without_and_with_the_hole_e": [-1.33, -1.23], "correction_for_the_hole's_images_already_included_eV": 0.0}}], "agreement_of_the_functionals": {"shifts_whose_sign_they_agree_on": 4, "shifts_whose_sign_they_disagree_on": 0, "their_mean_span": "0.24 eV, or 6% of the shifts' mean size"}, "clean_face's_top_atoms'_binding_energies_in_r²SCAN_eV": ["N bonded to 5 Ta, 0.0 Å deep: 397.65", "Ta bonded to 5 N, 0.7 Å deep: 23.85", "N bonded to 5 Ta, 0.6 Å deep: 397.33"], "structure": {"about": "In Å, with z along the outward normal. The atoms with lines are numbered, and the rest of the species and the slab's nearest atoms follow.", "cell_ang": [[12.409, 0.0, 0.0], [0.0, 12.409, 0.0], [0.0, 0.0, 17.0]], "atoms": ["O1 0.00 0.00 0.00", "C2 0.58 -1.17 -0.43", "Ta3 -0.32 0.28 -1.93", "N4 1.96 -1.17 -0.72", "O 0.01 -2.34 0.00", "Ta -0.32 -2.62 -1.92", "Ta 2.68 0.26 -2.03", "Ta 2.69 -2.61 -2.04", "N -2.02 -1.16 -2.04", "N 1.24 1.92 -1.89", "N -1.91 1.95 -2.01", "N -0.42 0.22 -4.26", "N 4.38 -1.15 -2.02", "Ta 1.18 -1.17 -3.96", "N 1.22 -4.27 -1.89", "Ta 1.02 1.90 -4.18", "Ta -1.71 1.94 -4.21", "Ta -0.26 3.52 -2.15", "Ta -2.13 -1.16 -4.23", "Ta -3.61 0.48 -2.15", "N -1.91 -4.28 -2.01"]}, "run_times": ["the ground state of a slab in VASP, in PBEsol and then RPBE and then r²SCAN (99 atoms): 1,454 s on 16 vCPUs (AMD EPYC).", "a core hole of a slab in VASP, in PBEsol and then RPBE and then r²SCAN, 4 runs (99 atoms): 1,490 to 3,010 s each on 16 vCPUs (AMD EPYC)."]}